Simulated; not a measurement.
{"film": "amorphous In–Zn oxide (In:Zn = 5:1)", "defect": "an oxygen vacancy", "series": "Oxygen vacancies in amorphous In–Zn oxide (In:Zn = 5:1), from site to site", "method": "Plane-wave PAW DFT in our DFT code, at the one k-point (¼, ¼, ¼) and at the film's own fixed lattice. r²SCAN found the structures, with the middle of a smooth cutoff at 330 eV in the searches and then at 540 eV. HSE06, DD-PBE0 and HISS are single points at those structures, at 510 eV. DD-PBE0 has 1/ε∞ = 0.244 of exact exchange, by the film's calculated ε∞, and HISS is a double range-separated hybrid. An even number of electrons was relaxed without spin, and then tested for a lower magnetic state in r²SCAN, but in the hybrids only at saddles with a narrow gap. \"HSE06, relaxed\" is no single point, but has each structure converged again in HSE06. At each charge DFT relaxed starting structures about the site, and for a full shell that stayed there a learned potential proposed more. The lowest form at the site was taken, which needn't be the lowest in the cell. Where hops were searched, it then settled, step by step, into any lower minimum that it reaches with its electrons kept, either over less than 0.2 eV or, if that minimum is no hop away, by a way no higher than its lowest hop. Values are for the settled form unless they say otherwise. A vacancy lies at that O site of the perfect film which is left over when all O are matched to those by the least movement, so it can move while trapped electrons stay on some of the same metals. An ionised one often settles at another site, and its main level then includes that move. Annealing, which wasn't done, would let an ionised one find lower sites and the glass close up further about it, and so raise its levels. A formation energy has the Fermi level at the conduction edge, counts O from ½O₂ and H from ½H₂ at rest, and has Kumagai and Oba's correction for a charge's images. A level (q/q′) is the Fermi level at which those charges tie. Levels are counted from the same method's conduction edge in the perfect cell, with its atoms at rest, so a negative one is in the gap and a positive one in the band. That edge is at Γ, from a 2×2×2 mesh. Electrons that spread over more than a quarter of the atoms are the band's, and give no value. Atoms' shares and charges, lengths and harmonic wavenumbers are r²SCAN's. A free energy adds the ideal gas and three modes for each atom that comes or goes, and no other change in the film's vibrations or edges. To see whether the glass itself had relaxed, each full shell's form was undone, with any missing O put back in the best of up to 25 holes. A form one hop away wasn't, and may include such a gain. It's the end of one of the lowest few hops, and others may end lower. In, Ga and Zn count as bonded to O within 2.65, 2.35 and 2.5 Å, and to H within 2.45, 2.2 and 2.25. A bond to O is broken or made if it passes that by 0.15 Å on both sides. Coordinates are in Å from the O, the vacant site, the H or the middle of two H.", "film's_making": "The film is modelled by 7 cubic, periodic and stoichiometric cells of 174 atoms, with no surface and no hydrogen of their own. A learned potential cooled each from a melt, at 30 K/ps from 1,900 to 700 K, at no pressure. Most compositions were cooled more slowly, but those like this one then tend to crystallise. 1 more of this film's cells was dropped for beginning to crystallise. r²SCAN relaxed the cells to zero pressure, though a cube keeps a shear stress of about 1 GPa, and aged them: it put a vacancy (neutral, and +2) or a proton at each O, or a hydride beside each metal atom, relaxed, undid that and relaxed again, and kept any form that was over 0.04 eV lower with no O–O or metal–metal bond. A wider search can still find lower ones. A sputtered or ALD film isn't made so, and its structure may differ.", "known_errors": "At 34 sites r²SCAN's search was repeated with twice the effort and another seed. Of their 60 forms, 49 kept their energy within 0.05 eV. Seven came out lower, by up to 0.4 eV (about 30% of r²SCAN's gap), and four higher, by up to 0.75. Forms in five compositions were relaxed again in cells eight times as large, in r²SCAN at the lower cutoff and with no new search. Some bare vacancies then gave their electrons to the band, and fell by 0.4 to 1.5 eV (30% of r²SCAN's gap or more), so the small cell can hold forms that a film wouldn't. They were all three neutral ones whose filled level lay within 0.3 eV of the conduction edge, three of 13 from there to 0.7, and seven of nine at +1 within 0.6, but none of 13 deeper forms. With electrons kept at the defect, 39 levels moved by 0.05 eV (root mean square; 4% of that gap), and 81 formation energies by 0.06, but 20 others, in which more than five atoms move over 0.5 Å, by 0.18 (15%). At the same structures, 16 r²SCAN levels differed in VASP by 0.04 eV, and 40 formation energies by 0.07 (root mean squares; 3 and 5% of the gap). From each method's conduction edge, 29 levels lay on average 0.57 eV higher in r²SCAN than in the RPA with G₀W₀'s edge, and 0.40 higher in HSE06 (19 and 14% of G₀W₀'s gap). DD-PBE0's and HISS's differed from the RPA's by 2 and 5% of it (root mean squares), though their gaps are 17% wider. Where the ionised vacancy barely stays at its site, how far it settles depends on the search. ", "lab_check": "We found no measured thermodynamic level or formation energy of this defect in an amorphous film, so those and their trends with composition are unchecked. In crystalline ZnO, each method makes the vacancy deep, with no stable +1 charge, as is observed. Its filled level's depth there was 32% (1.0 eV) less than its absorption peak's energy in HSE06, which misses our bar of 0.8 eV, and 9 to 11% less in DD-PBE0 and HISS. With no bar set, 53 neutral vacancies' filled levels in amorphous InGaZnO₄ were compared with the mean optical depths of states in two sorts of transistor, which were put down to vacancies only by comparison with DFT. On average HSE06's were 17 and 31% too shallow, DD-PBE0's 36 and 13% too deep, and HISS's within 15%. HSE06's gap of amorphous InGaZnO₄ is 21% under measured ones, and DD-PBE0's and HISS's are 8 to 9% over.", "cell": {"atoms": "In60 Zn12 O102", "side_Å": 13.24, "film's_density_g/cm³": 6.63}, "site": "cell 6, site 101 (In3), an O that was chosen at random, apart from its cell's others", "that_O_in_the_perfect_film": {"its_metals_(and_how_many_O_each_has)": "In at 2.13 Å (6 O), In at 2.14 Å (5 O), In at 2.17 Å (6 O)", "Bader_charge_e": -1.3, "electron's_potential_energy_over_the_mean_at_O_eV": 0.43, "atoms_within_3.5_Å_xyz": "O 0.00 0.00 0.00; In -1.25 1.69 -0.35; In -0.83 -1.92 -0.47; In 0.84 -0.61 1.91; O 0.03 -2.50 1.33; O -0.55 1.62 -2.35; In 2.85 0.56 -0.16; O -0.71 0.33 2.88; O -0.58 -1.54 -2.53; O 2.13 1.29 1.71; O 2.71 -1.27 0.90; In 0.62 0.06 -3.08; O -0.32 3.27 0.58; O 2.58 0.17 -2.22; O -3.16 0.72 -1.17; O -3.02 -1.67 -0.12"}, "cell's_gap_eV": {"r²SCAN": 1.03, "HSE06": 2.03, "DD-PBE0": 2.66, "HISS": 2.93, "HSE06, relaxed": 2.12}, "calculated_static_permittivity_in_the_correction": 15.4, "charges": [{"charge": "+2", "starting_structures": "22, of which 6 went to another place or bonding", "has_settled_at_another_O_site": {"its_metals_(and_how_many_O_each_has)": "In at 2.08 Å (5 O), In at 2.12 Å (6 O), In at 2.15 Å (6 O)", "Bader_charge_e": -1.28, "electron's_potential_energy_over_the_mean_at_O_eV": 0.84}, "from_the_chosen_site_Å": 2.9, "film's_change": {"furthest_move": "O by 2.71 Å", "move_over_0.5_Å": "2 O", "bonds_broken": "2 In–O", "bonds_made": "2 In–O"}, "atoms_within_3.5_Å_xyz": "In -0.82 0.07 2.14; O 1.07 -0.25 -2.03; In -2.26 0.04 -0.76; In 1.35 -1.84 -0.79; O -1.67 1.62 0.69; O 0.56 -1.51 2.17; O -2.35 -0.99 1.03; O -1.56 1.47 -2.18; O -1.70 -1.30 -2.22; O -0.10 -3.11 -0.21; In -0.79 2.99 -0.82; O 0.27 1.65 2.81; O 1.40 2.86 -1.08", "formation_energy_eV": {"r²SCAN": 1.53, "HSE06": 1.55, "DD-PBE0": 2.12, "HISS": 2.5, "HSE06, relaxed": 1.62}, "of_which_the_images'_correction_in_r²SCAN_eV": 0.37, "formation_energy_at_the_chosen_site,_before_it_settles_eV": {"r²SCAN": 2.47, "HSE06": 2.48, "DD-PBE0": 3.05, "HISS": 3.45, "HSE06, relaxed": 2.56}, "to_add_for_a_free_energy_eV": {"for its O, against 0.2 bar of O₂": {"100 °C": -0.38}}}, {"charge": "+1", "starting_structures": "1, of which 1 gave electrons to the conduction band", "no_form": "r²SCAN found none here, and the hybrids weren't tried."}, {"charge": "0", "starting_structures": "57, of which 55 gave electrons to the conduction band and 2 went to another place or bonding", "no_form": "r²SCAN found none here, and the hybrids weren't tried."}], "level_(+2/0)_from_the_conduction_edge_eV": "None was found: in r²SCAN no starting structure held further electrons at the defect while that stayed at its site, so there it's a shallow donor.", "note_on_the_runs": "A run of rough relaxations has up to four, with the time of all and the steps of the longest.", "run_times": ["rough r²SCAN relaxations of a search, in our DFT code, 15 runs (173 to 174 atoms): 41 to 343 s each on 8 vCPUs (AMD EPYC).", "relaxations with a learned potential, and not DFT (173 atoms): 5 s on one shared H100.", "rough r²SCAN relaxations of a search, in our DFT code, 11 runs (173 to 174 atoms): 134 to 2,670 s each on 4 vCPUs (AMD EPYC, Intel Xeon).", "r²SCAN relaxation and single point, in our DFT code, 3 runs (173 to 174 atoms): 300 to 718 s each on 8 vCPUs (Intel Xeon).", "single points in HSE06, DD-PBE0, HISS, with the search for lower states, in our DFT code, 3 runs (173 to 174 atoms): 41 to 51 s each on one H100.", "HSE06 relaxation and single point, in our DFT code, 3 runs (173 to 174 atoms): 22 to 23 s each on one H100.", "the molecule O₂ in each method, in our DFT code (2 atoms): 76 s on one H200.", "r²SCAN force constants by finite differences, in our DFT code (174 atoms): 240 s on 8 vCPUs (AMD EPYC).", "single points in r²SCAN, HSE06, DD-PBE0, HISS, with the search for lower states, in our DFT code (174 atoms): 137 s on one H100.", "single points in HSE06, with the search for lower states, in our DFT code (174 atoms): 40 s on one H100."]}